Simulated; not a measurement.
{"material": "amorphous As₄₂Ge₂₃Te₃₅", "nominal_atomic_percent": {"As": 42.0, "Ge": 23.0, "Te": 35.0}, "how_its_cells_were_made": "A learned potential (a NEP) cooled 6 melts of about 100 atoms (starting temperature 1200 K) at 0.7 K/ps, under 0.3 GPa, and another, PET-MAD, annealed them. VASP, in r²SCAN+rVV10 without spin, then relaxed each glass's atoms and volume at 0 K. The melts were cooled under a load, which was chosen to bring six trial glasses near their measured densities. So fast a quench leaves more disorder than a real glass has, and the composition may really crystallise or unmix.", "cell": "Number 2 of 6. One cell's values scatter about the glass's.", "atoms_in_the_cell": {"As": 42, "Ge": 23, "Te": 35}, "structure": {"method": "A learned potential's quench, last relaxed in r²SCAN+rVV10 by our DFT code.", "cubic_cell_side_angstrom": 14.398, "positions_angstrom": {"As": [[14.3, 6.77, 3.68], [12.84, 10.54, 5.32], [0.01, 5.21, 12.06], [13.67, 10.6, 9.23], [6.36, 8.77, 2.55], [11.22, 10.45, 8.98], [2.43, 4.75, 11.67], [0.06, 11.49, 7.01], [4.75, 2.6, 4.39], [0.83, 11.75, 12.63], [12.46, 12.53, 3.86], [2.54, 4.64, 9.22], [12.07, 6.85, 2.63], [5.48, 0.71, 10.83], [4.21, 0.06, 8.81], [11.17, 11.15, 2.25], [3.4, 7.0, 11.7], [1.64, 8.48, 0.22], [1.5, 2.18, 6.74], [10.17, 5.6, 5.84], [13.61, 13.83, 7.35], [2.35, 12.84, 9.06], [10.98, 4.85, 3.6], [7.6, 0.33, 3.12], [6.96, 3.73, 4.81], [13.36, 4.61, 9.86], [3.72, 3.39, 6.52], [0.53, 5.78, 8.4], [1.21, 13.66, 11.06], [5.12, 3.06, 10.05], [11.23, 11.97, 12.8], [6.09, 0.65, 5.12], [8.32, 11.88, 0.35], [1.24, 8.17, 12.12], [2.66, 10.19, 12.18], [1.91, 12.97, 0.07], [11.16, 13.52, 7.36], [0.17, 4.33, 6.44], [12.88, 5.95, 0.44], [8.69, 8.0, 2.84], [12.05, 6.92, 6.71], [10.53, 12.97, 0.62]], "Ge": [[11.08, 2.44, 11.85], [0.76, 6.43, 1.33], [12.91, 3.51, 0.73], [11.62, 6.31, 9.14], [8.5, 1.02, 9.16], [13.6, 13.07, 9.77], [10.48, 13.5, 4.97], [4.41, 13.54, 4.18], [0.88, 12.17, 2.29], [5.02, 8.94, 7.19], [3.73, 0.31, 12.64], [14.33, 9.22, 3.64], [9.06, 5.64, 2.22], [8.51, 7.27, 5.15], [6.41, 6.04, 5.46], [7.65, 6.05, 9.93], [3.64, 7.09, 14.17], [10.87, 8.38, 10.27], [3.03, 10.56, 9.78], [5.65, 12.66, 8.03], [6.33, 13.49, 0.31], [1.54, 1.55, 1.64], [11.14, 9.24, 6.85]], "Te": [[1.97, 0.04, 3.97], [10.79, 1.63, 7.95], [6.05, 7.99, 0.06], [6.34, 4.71, 11.75], [9.9, 1.4, 3.9], [2.44, 8.66, 8.1], [10.05, 8.54, 14.25], [11.48, 14.02, 11.05], [8.67, 11.75, 12.16], [10.51, 2.52, 0.13], [8.58, 1.39, 11.74], [5.64, 10.43, 9.52], [5.21, 12.04, 2.23], [5.27, 1.45, 0.2], [2.91, 4.95, 1.07], [8.57, 9.44, 6.53], [8.26, 12.33, 4.03], [9.74, 4.56, 9.6], [2.3, 5.21, 5.18], [5.13, 12.36, 12.67], [8.21, 12.95, 8.3], [5.7, 6.27, 8.02], [4.25, 11.67, 6.02], [9.71, 5.7, 14.09], [14.32, 2.71, 13.06], [8.33, 8.38, 10.85], [4.66, 7.41, 4.12], [2.33, 10.08, 3.59], [7.0, 4.1, 2.23], [13.42, 10.15, 1.26], [14.06, 14.25, 0.52], [12.17, 8.49, 12.53], [1.5, 2.23, 9.34], [13.93, 2.8, 3.01], [6.79, 2.71, 8.09]]}}, "density": {"method": "The volume that VASP's r²SCAN+rVV10 gave after the learned potential's quench.", "known_error": "It was about 4% under the measured density in 32 chalcogenide glasses and films.", "g_per_cm3": 5.17}, "thermal_conductivity": {"method": "Calculated by the harmonic theory of Allen and Feldman, in r²SCAN+rVV10 without spin, by our plane-wave PAW DFT code. That relaxed the cell's atoms again at its volume, to 0.003 eV/Å, and found its force constants by perturbation theory, at 300 eV and Γ. They were interpolated to 4×4×4 wavevectors. The long-ranged forces of the Born charges are left out in this cell, where the filled and empty levels at that k-point, which may be a defect's, lie within 0.5 eV, and the levels there are smeared by 0.05 eV. A mode's diffusivity sums its couplings to the others by the heat flux, and we gave that sum's delta function a Gaussian's standard deviation of 0.38 meV, which is four spacings of the lower half of the modes. The modes have Bose–Einstein statistics, and the structure is frozen at every temperature. Anharmonicity, the long free paths of sound waves, any electrons' heat and a film's interfaces are left out.", "known_error": "It usually reads low, and it failed its check on changes. For about 35 chalcogenide glasses and films at room temperature, it gave a median of about 0.75 of the measured value, and 0.6 to 1.15 for eight in ten. Most bulk selenides read about 0.7, as did Ge₂Sb₂Te₅, the best-measured film, while one laboratory's films and two Te-rich glasses mostly read high. It followed the changes among bulk Ge–Ga–Se glasses, but among like tellurides it did worse than assuming none. Other temperatures are unchecked, and many such glasses soften or crystallise below 600 K.", "at_300_k_w_per_m_k": 0.152, "along_x_y_and_z_at_300_k_w_per_m_k": [0.153, 0.146, 0.158], "by_temperature_w_per_m_k": {"100 K": 0.14, "150 K": 0.147, "200 K": 0.15, "250 K": 0.151, "300 K": 0.152, "400 K": 0.153, "500 K": 0.154, "600 K": 0.154}}, "run_times": ["r²SCAN+rVV10 relaxation, perturbation theory and Allen–Feldman sums in our DFT code (100 atoms): 958 s on 16 vCPUs (AMD EPYC)."]}